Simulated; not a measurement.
{"formula": "CdIn4As4S", "space_group": "R3m", "property": "point defect", "of": {"defect": "C on As's site", "site": ["As", "3a", 0, 0, 0.7481]}, "method": {"name": "DD-RSH-CAM supercell at one k-point, with the atoms held where r²SCAN+rVV10 left them after a search in PBEsol, and corrected for its size", "program": "VASP 6.6.1, with our DFT code for the band gap and the permittivities, and pydefect 0.10.1 for the correction", "known_error": "Four deep acceptors' levels were 0.4 to 1.2 eV deeper than measured."}, "notes": ["Those differ slightly, which adds to the error of any difference between the runs, and can by itself fail a check.", "Only the nearest neighbours are listed, so longer bonds may be left out.", "A shallow level's depth isn't the hybrid's own, since the model takes its mass and permittivity from the study in r²SCAN."], "caution": "Some of these results are doubtful; see the notes after them.", "structure": {"cell": {"a": 4.275, "c": 52.262}, "sites": [["Cd", "3a", 0, 0, 0], ["In", "3a", 0, 0, 0.1996], ["In", "3a", 0, 0, 0.3983], ["In", "3a", 0, 0, 0.6003], ["In", "3a", 0, 0, 0.7988], ["As", "3a", 0, 0, 0.1489], ["As", "3a", 0, 0, 0.5496], ["As", "3a", 0, 0, 0.7481], ["As", "3a", 0, 0, 0.9504], ["S", "3a", 0, 0, 0.3504]], "relaxed_in": "r²SCAN+rVV10", "starting_structure": "a calculated one from the Materials Project"}, "values": {"host_band_gap_eV": 0.56, "stable_charges": [0, -1], "transition_levels": [{"charges": "0/-1", "above_valence_band_eV": 0.04, "below_conduction_band_eV": 0.52, "kind": "shallow acceptor"}]}, "ground_state": {"method": "r²SCAN+rVV10", "program": "our DFT code", "energy_above_hull_meV_per_atom": 13, "magnetic_order": "none"}, "notes_on_the_results": {"notes": ["Charges from +1 to −1 were calculated, in a supercell of 70 atoms whose images lie 11.3 Å apart. There, at one mean-value k-point, away from Γ, VASP relaxed twelve defect structures with PBEsol, and then, with r²SCAN+rVV10, the best at each charge that the defect held. A relaxation stops, often at its first step in the second functional, once it is predicted to gain under 4 meV more in the first or 8 meV in the second, and that gain is counted. One that runs out of steps may have up to 50 meV left. The size correction (after Kumagai and Oba) uses a static permittivity of 12.6 to 12.9 by axis, from our DFT code's perturbation theory with r²SCAN. That functional gives this crystal a direct gap of only 0.19 eV, so the permittivity is a rough one, from a coarse k-mesh that avoids the points of high symmetry. Of three sites it is on the one that is lowest at a charge of −1, by 0.19 and 0.63 eV in PBEsol. Its other charges were started only there, and on another site its levels may differ. Of the four sites that As has, only three were calculated.", "VASP then ran DD-RSH-CAM on two of the defect's structures and on the perfect cell, with the atoms held. Those are the states that were stable in r²SCAN or might become so, and the hybrid hasn't tested any other charge. The valence-band top is the perfect cell's highest level, moved by r²SCAN's step from its k-point to the true top, and the gap of 0.6 eV is DD-RSH-CAM's by our DFT code. DD-RSH-CAM's share of exact exchange falls from 100% at short range to 8% at long range, which is the inverse of the crystal's electronic permittivity, and is half way between at 0.4 Å.", "As the Fermi level rises through the gap, the defect's charge goes from 0 to −1. (0/−1) is shallow: no deeper state of its hole was found, and a hydrogen-like model with a calculated band mass of 0.44 free-electron masses binds it by roughly 0.036 eV. No positive state was found to be stable in the gap.", "Counting from the valence-band top, the study from r²SCAN+rVV10's energies, in HSE06's gap of 0.5 eV, has (0/−1) shallow, about 0.036 eV from the valence-band top by a hydrogen-like model.", "At a charge of −1, it has 4 In at 2.21 to 2.25 Å, where As had 4 In at 2.61 to 2.65 Å.", "In DD-RSH-CAM some of the charge is in a band at a charge of 0, so that state is left out.", "These further numbers aren't settled. A state at a charge of 0 isn't counted, since some of the charge is in a band. If it is counted, then by DD-RSH-CAM's own states, at 0 and −1, (0/−1) lies 0.05 eV above the valence-band top. The energy of so spread a hole depends on the cell. At its one k-point, the perfect crystal's highest filled level lies 0.20 eV below the valence-band top, and the hole gains up to 0.13 eV by exchange with itself.", "The remaining notes are on the crystal's structure and ground state.", "In r²SCAN+rVV10, a gap as narrow as this crystal's is often half the real one, or less."]}, "run_times": {"this_property": ["Our DFT code, r²SCAN DFPT permittivity and Born charges with their ground state (10 atoms, 169 k-points, 1,352-point k-mesh for the density and further k-points of its own for the field's response): 3.3 min on 16 vCPUs (AMD EPYC).", "Our DFT code, RPA@r²SCAN dielectric matrix at one q-point with its ground state (10 atoms, 4 k-points, 1,150 empty bands, 150 eV screening cutoff): 37 s on 16 vCPUs (AMD EPYC).", "Our DFT code, DD-RSH-CAM single point (10 atoms, 64 k-points): 84 s on 16 vCPUs (Intel Xeon 6975P-C).", "Our DFT code, DD-RSH-CAM's screened stand-in single point with band energies (10 atoms, 64 k-points, bands at 3 k-points): 1.9 min on 16 vCPUs (AMD EPYC).", "Our DFT code, r²SCAN single point, 2 runs (10 atoms): 8 s (49 k-points) and 16 s (169 k-points) on 4 vCPUs (AMD EPYC).", "Our DFT code, r²SCAN single point with band energies, 4 runs (10 atoms, 100 k-points): from 12 s (bands at 8 k-points) to 32 s (bands at 55 k-points) on 4 vCPUs, summing to 70 s.", "Our DFT code, HSE06 single point (10 atoms, 64 k-points): 59 s on 16 vCPUs (AMD EPYC).", "Our DFT code, HSE06 single point with band energies (10 atoms, 64 k-points, bands at 3 k-points): 1.8 min on 16 vCPUs (AMD EPYC).", "Our DFT code, r²SCAN DFPT permittivity and Born charges with their ground state (10 atoms, 25 k-points): 3.0 min on 4 vCPUs (AMD EPYC 9R45).", "Our DFT code, r²SCAN DFPT Γ-point phonons with their ground state (10 atoms, 25 k-points): 42 min on 4 vCPUs (Intel Xeon 6975P-C).", "pydefect, finite-size charge corrections, 12 runs: 2 to 3 s each on 4 vCPUs (AMD EPYC), summing to 30 s.", "Its runs, timed or not, include those on the perfect crystal, and the semilocal search for the defect's structures."]}}